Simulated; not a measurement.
{"formula": "RbBrF6", "space_group": "R-3m", "property": "relaxed structure and formation energy", "method": {"name": "r²SCAN", "program": "dft", "known_error": "On oxides and halides in our tests, it missed measured formation enthalpies by 0.07 eV per atom and volumes by 1% on average. Its competing phases and elements may have used one too. Put on one zero, their energies agreed within 0.13 meV per atom in nine of ten, but about one magnetic run in fifty ended in another state."}, "notes": ["A learned potential took the relaxation's first steps, and DFT finished it. No distortion of lower symmetry was looked for, except any that an order of spins or orbitals brings, so the crystal may be unstable against one.", "The hull is built from a list of measured and predicted phases of these elements, in the same method. Most of those were relaxed by a learned potential and then loosely by DFT, which in a few left the potential's cell as it was.", "The formation energy is relative to bcc Rb, solid Br₂ and F₂ molecules.", "The gap of a halide in r²SCAN is typically 25 to 35% too narrow, by our tests."], "values": {"formation_energy_eV_per_atom": -1.573, "energy_above_hull_meV_per_atom": 0, "cohesive_energy_eV_per_atom": 2.49, "band_gap_eV": 4.23, "gap_is_direct": false, "least_direct_gap_eV": 4.27, "density_g_per_cm3": 3.52, "volume_Å3_per_atom": 16.46, "magnetic_order": "none", "dimensions_of_bonding": 3, "is_polar": false, "nearest_neighbours_Å": {"Br–F": 1.88, "Rb–F": 2.97}, "neighbours": {"Rb": "12 F (6 at 2.97 and 6 at 3.07 Å)", "Br": "6 F at 1.88 Å [BrF₆ octahedron]", "F": "1 Br at 1.88 Å and 2 Rb at 2.97 and 3.07 Å"}, "lowest_mixture_of_other_formulas": [{"formula": "RbBr2F11", "space_group": "Ibam", "share_of_atoms": 0.583, "formation_energy_eV_per_atom": -1.312, "structure_is_from": "Alexandria"}, {"formula": "Rb2BrF7", "space_group": "C2/c", "share_of_atoms": 0.417, "formation_energy_eV_per_atom": -1.792, "structure_is_from": "Alexandria"}], "energy_above_that_mixture_meV_per_atom": -60}, "structure": {"cell": {"a": 7.761, "c": 7.575}, "sites": [["Rb", "3a", 0, 0, 0], ["Br", "3b", 0, 0, 0.5], ["F", "18h", 0.1127, 0.8873, 0.6469]], "relaxed_in": "r²SCAN", "before_relaxation": {"source": "a calculated one from the Materials Cloud three-dimensional crystals database, as copied in the data set Massive Atomic Diversity", "space_group": "R-3m", "cell": {"a": 7.835, "c": 7.647}, "sites": [["Rb", "3a", 0, 0, 0], ["Br", "3b", 0, 0, 0.5], ["F", "18h", 0.1121, 0.8879, 0.6464]]}}, "notes_on_the_results": {"notes": ["Another structure of this formula, one built by analogy with a form of CsBrF₆, in space group R-3, lies 3 meV per atom below the crystal, which counts as a tie, and its volume is about 4% smaller.", "No moments survive from a start with parallel spins.", "The band gap is indirect, from a point near k = (0, 0, 0.88) to the zone-boundary point k = (0.5, 0, 0.5). The least direct gap lies at a point near k = (0, 0.11, 0.81). Here k is in the reciprocal axes of the conventional cell."]}, "run_times": {"relaxation_and_ground_state": ["r²SCAN single point, 2 runs (8 atoms): 4 s (108 k-points, spin-polarised) and 5 s (7×7×7 k-mesh) on 4 vCPUs (AMD EPYC).", "r²SCAN relaxation (8 atoms, 108 k-points, 5 steps): 6 s on 4 vCPUs (AMD EPYC).", "r²SCAN single point with band energies, 3 runs (8 atoms, 108 k-points): from 4 s (bands at 11 k-points) to 10 s (bands at 62 k-points) on 4 vCPUs (AMD EPYC), summing to 22 s.", "Together these used 2.5 vCPU-minutes."]}}